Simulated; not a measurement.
{"formula": "NaTa3O8", "space_group": "Ibam", "property": "point defect", "of": {"defect": "Cl on O's site", "site": ["O", "8j", 0.0112, 0.8272, 0]}, "method": {"name": "HSE06 supercell at one k-point, with the atoms held where r²SCAN left them after a search in PBEsol, and corrected for its size", "program": "VASP 6.6.1, with our DFT code for the band gap and the permittivities, and pydefect 0.10.1 for the correction"}, "notes": ["Charges from +1 to −1 were calculated, in a supercell of 96 atoms whose images lie 10.1 Å apart. There, at one mean-value k-point, away from Γ, VASP relaxed twelve defect structures with PBEsol, and then, with r²SCAN, the best at each charge that the defect held. A relaxation stops, often at its first step in the second functional, once it is predicted to gain under 4 meV more in the first or 8 meV in the second, and that gain is counted. One that runs out of steps may have up to 50 meV left. The size correction (after Kumagai and Oba) uses a static permittivity of 22 to 74 by axis. Of three sites it is on the one that is lowest at a charge of +1, by 1.10 and 2.11 eV in PBEsol. Its other charges were started only there, and on another site its levels may differ.", "Only the nearest neighbours are listed, so longer bonds may be left out.", "In such a compound of Ta, HSE06's gap may be too wide as well as too narrow, and the levels' depths err with it.", "The remaining notes are on the crystal's structure and ground state.", "A real form can lie above another if it is made at high pressure or temperature. DFT can also misrank two forms, as r²SCAN puts rutile above anatase, and hcp Co above bcc.", "In a wide-gap oxide of Ti, V, Nb, Ta, Mo or W, the gap in r²SCAN is typically 0 to 15% below the measured edge of absorption, by our tests."], "caution": "Some of these results are doubtful; see the notes after them.", "values": {"host_band_gap_eV": 4.23, "stable_charges": [1, 0], "further_charges_may_be_stable": true, "transition_levels": [{"charges": "+1/0", "above_valence_band_eV": null, "below_conduction_band_eV": null}]}, "structure": {"cell": {"a": 7.244, "b": 10.411, "c": 7.024}, "sites": [["Na", "4a", 0, 0, 0.25], ["Ta", "4b", 0.5, 0, 0.25], ["Ta", "8j", 0.2395, 0.2628, 0], ["O", "8j", 0.0112, 0.8272, 0], ["O", "8j", 0.115, 0.4298, 0], ["O", "16k", 0.1947, 0.358, 0.2968]], "relaxed_in": "r²SCAN", "starting_structure": "a measured one from the Crystallography Open Database"}, "ground_state": {"method": "r²SCAN", "program": "our DFT code", "energy_above_hull_meV_per_atom": 8, "magnetic_order": "none"}, "notes_on_the_results": {"notes": ["VASP then ran HSE06 on two of the defect's structures and on the perfect cell, with the atoms held. Those are the states that were stable in r²SCAN or might become so, and the hybrid hasn't tested any other charge. The valence-band top is the perfect cell's highest level, moved by r²SCAN's step from its k-point to the true top, and the gap of 4.2 eV is HSE06's by our DFT code. These values leave out spin–orbit coupling, which hardly changes the ground state's gap.", "As the Fermi level rises through the gap, the defect's charge goes from +1 to 0. (+1/0) isn't settled: at a charge of 0, the search for a trapped electron found only one that has at most a quarter of its orbital on any one atom, and whose depth this method can't give. Such a carrier can still be a small polaron that one atom shares with its neighbours. By r²SCAN or r²SCAN+rVV10, with the self-interaction taken out, most that we examined had over two thirds of their orbital on seven atoms. It isn't known whether the defect can turn negative.", "Counting from the valence-band top, the study from r²SCAN's energies, in the same gap, has (+1/0) not settled.", "At a charge of +1, it has 2 Ta at 2.46 to 2.56 Å, 2 Na at 2.53 Å and 3 O at 2.82 to 2.92 Å, where O had 2 Ta at 1.93 to 2.04 Å, 2 Na at 2.52 Å and 3 O at 2.72 to 2.91 Å, and lies 0.5 Å off the site.", "In HSE06 some of the charge is in a band at a charge of 0, so that state is left out.", "At a charge of −1 the extra electrons spread widely from each of the search's usual starting structures that settled in PBEsol, whose conduction band lies too low. So four distorted starting structures were relaxed again at a k-point where that band lies 0.42 eV higher. None gave a settled structure with those electrons localised in the gap. A DX centre isn't ruled out.", "These further numbers aren't settled. A state at a charge of 0 isn't counted, since some of the charge is in a band. If it is counted, then by HSE06's own states, at +1 and 0, (+1/0) lies 0.05 eV below the conduction-band bottom. The energy of an electron in a wide orbital depends on the cell. At its one k-point, the perfect crystal's lowest empty level lies 0.11 eV above the conduction-band bottom, and the electron gains up to 0.12 eV by exchange with itself.", "The remaining notes are on the crystal's structure and ground state.", "The crystal lies 8 meV per atom above another structure of this formula, one built by analogy with a form of LiTa₃O₈, in space group C2/c."], "on_the_method": {"known_error": "Twenty donors' levels were 0.13 eV from measured ones on average, but the eight deeper than 0.1 eV were 0.3 off and the worst 1.2."}}, "run_times": {"this_property": ["Our DFT code, r²SCAN single point (24 atoms, 48 k-points): 17 s on 4 vCPUs (Intel Xeon Platinum 8488C).", "Our DFT code, HSE06 single point with band energies (24 atoms, 3×3×3 k-mesh, bands at 3 k-points): 69 s on 16 vCPUs (Intel Xeon).", "Our DFT code, r²SCAN single point with band energies (24 atoms, 4×4×4 k-mesh, bands at 4 k-points): 18 s on 4 vCPUs (Intel Xeon).", "Our DFT code, r²SCAN DFPT Γ-point phonons, permittivity and Born charges with their ground state (24 atoms, 48 k-points, further k-points of its own for the field's response): 2.7 min on 4 vCPUs (Intel Xeon 6975P-C).", "pydefect, finite-size charge corrections, 16 runs: 2 to 3 s each on 4 vCPUs (AMD EPYC), summing to 40 s.", "Its runs, timed or not, include those on the perfect crystal, and the semilocal search for the defect's structures."]}}